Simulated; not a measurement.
{"formula": "Y4Bi2SbAs", "space_group": "P2/m", "property": "Bader charges", "method": {"name": "r²SCAN+rVV10, with Bader's analysis of the density", "program": "our DFT code", "known_error": "In our tests on over 100 crystals, our DFT code's and VASP's mean charges of an element differed by 0.01 e in the median, and by about 0.3 e at most, in perchlorates, where our DFT code's match a calculation with all the electrons."}, "notes": ["A Bader charge is not an oxidation state: in a salt it's usually smaller, and in an alloy it also counts how the atoms share the space.", "Our own script averages the atoms' charges, and gives any maximum of the density on a bond between two like atoms of a non-metal or metalloid to those atoms.", "Electrons between the atoms, as in an electride, count as an atom's unless the density has a maximum there.", "The values leave out spin–orbit coupling."], "values": {"mean_charges_e": {"Y": 1.74, "Bi": -1.65, "Sb": -1.77, "As": -1.88}, "mean_basin_volumes_Å3": {"Y": 16.8, "Bi": 43.2, "Sb": 41.5, "As": 36.7}}, "structure": {"cell": {"a": 7.518, "b": 4.332, "c": 7.542, "beta": 109.32}, "sites": [["Y", "2m", 0.2546, 0, 0.7389], ["Y", "2n", 0.2631, 0.5, 0.2662], ["Bi", "1a", 0, 0, 0], ["Bi", "1e", 0.5, 0.5, 0], ["Sb", "1f", 0, 0.5, 0.5], ["As", "1g", 0.5, 0, 0.5]], "relaxed_in": "r²SCAN+rVV10", "starting_structure": "a calculated one from the Alexandria database"}, "ground_state": {"method": "r²SCAN+rVV10", "program": "our DFT code", "energy_above_hull_meV_per_atom": 28, "magnetic_order": "none"}, "run_times": {"this_property": ["Our DFT code, r²SCAN+rVV10 single point with Bader charges (8 atoms, 384 k-points): 18 s on 16 vCPUs (AMD EPYC)."]}}